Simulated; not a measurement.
{"formula": "Ba2NH", "space_group": "R-3m", "property": "point defect", "of": {"defect": "interstitial Ba"}, "method": {"name": "HSE06 supercell at one k-point, with the atoms held where r²SCAN left them after a search in PBEsol, and corrected for its size", "program": "VASP 6.6.1, with our DFT code for the band gap and the permittivities, and pydefect 0.10.1 for the correction"}, "notes": ["Charges from +2 to −2 were calculated, in a supercell of 48 atoms whose images lie 10.8 Å apart. There, at one mean-value k-point, away from Γ, VASP relaxed ten defect structures with PBEsol, and then, with r²SCAN, the best at each charge that the defect held. A relaxation stops, often at its first step in the second functional, once it is predicted to gain under 4 meV more in the first or 8 meV in the second, and that gain is counted. One that runs out of steps may have up to 50 meV left. The size correction (after Kumagai and Oba) uses a static permittivity of 15 to 105 by axis.", "Each charge's spin was chosen at a k-point that splits degenerate levels, and in PBEsol unless another came close there, so a higher one may be the true one. Only its likeliest places were calculated, so a lower one may have been missed. Only the nearest neighbours are listed, so longer bonds may be left out.", "The remaining notes are on the crystal's structure and ground state.", "A real form can lie above another if it is made at high pressure or temperature. DFT can also misrank two forms, as r²SCAN puts rutile above anatase, and hcp Co above bcc.", "The gap in r²SCAN is typically 20 to 30% too narrow, by our tests."], "caution": "Some of these results are doubtful; see the notes after them.", "structure": {"cell": {"a": 4.008, "c": 20.714}, "sites": [["Ba", "6c", 0, 0, 0.2609], ["N", "3a", 0, 0, 0], ["H", "3b", 0, 0, 0.5]], "relaxed_in": "r²SCAN", "starting_structure": "a measured one from the Crystallography Open Database"}, "values": {"host_band_gap_eV": 1.98, "stable_charges": [2, 1, 0], "further_charges_may_be_stable": true, "transition_levels": [{"charges": "+2/+1", "above_valence_band_eV": 1.39, "below_conduction_band_eV": 0.59}, {"charges": "+1/0", "above_valence_band_eV": 1.56, "below_conduction_band_eV": 0.42}]}, "ground_state": {"method": "r²SCAN", "program": "our DFT code", "energy_above_hull_meV_per_atom": 13, "magnetic_order": "none"}, "notes_on_the_results": {"notes": ["VASP then ran HSE06 on five of the defect's structures and on the perfect cell, with the atoms held. Those are the states that were stable in r²SCAN or might become so, and the hybrid hasn't tested any other charge. The valence-band top is the perfect cell's highest level, moved by r²SCAN's step from its k-point to the true top, and the gap of 2.0 eV is HSE06's by our DFT code.", "A charge of −1 isn't counted, since its last carriers may belong to the host, and stay near the defect only in so small a cell. But it may be a real state of the defect.", "As the Fermi level rises through the gap, the defect's charge seems to go from +2 to +1, then 0, then −1. (+2/+1) lies 1.39 eV above the valence-band top and 0.59 eV below the conduction-band bottom. (+1/0) lies 1.56 eV above the valence-band top and 0.42 eV below the conduction-band bottom. (0/−1) isn't settled, and came out 1.86 eV above the valence-band top and 0.13 eV below the conduction-band bottom.", "Counting from the valence-band top, the study from r²SCAN's energies, in the same gap, has (+2/+1) at 1.42 eV; (+1/0) at 1.63 eV.", "At a charge of +2, it has 1 N at 2.39 Å and 3 H at 2.53 Å. At a charge of +1, with one unpaired electron, it has 1 N at 2.47 Å and 3 H at 2.53 to 2.59 Å. At a charge of 0, with two unpaired electrons and 30% of the atoms' spin on one Ba, it has 3 H at 2.53 to 2.58 Å and 1 N at 2.59 Å. At a charge of −1, with one unpaired electron and 33% of the atoms' spin on one Ba, it has 3 H at 2.56 to 2.60 Å, 1 N at 2.66 Å and 2 Ba at 3.12 Å.", "At a charge of −1 the defect has more electrons than its kind usually holds. The extra electrons may be trapped on the host's atoms beside it, and no run shows whether they would be lower if trapped far away.", "The charge +1 is stable by only 0.09 eV, which is within this method's error, so it may not be stable at all.", "The remaining notes are on the crystal's structure and ground state.", "The crystal lies 13 meV per atom above another structure of this formula, one from OQMD in space group P-3m1."], "on_the_method": {"known_error": "This sort of defect wasn't checked systematically, but donors' levels deeper than 0.1 eV were 0.3 eV from measured ones on average, and anion vacancies' 0.5 eV."}}, "run_times": {"this_property": ["Our DFT code, r²SCAN single point, 2 runs (4 atoms): 6 s (108 k-points) and 7 s (400 k-points) on 4 vCPUs (AMD EPYC).", "Our DFT code, HSE06 single point with band energies (4 atoms, 196 k-points, bands at 5 k-points): 43 s on 16 vCPUs (AMD EPYC).", "Our DFT code, r²SCAN single point with band energies (4 atoms, 196 k-points, bands at 4 k-points): 6 s on 4 vCPUs (AMD EPYC).", "Our DFT code, r²SCAN DFPT Γ-point phonons, permittivity and Born charges with their ground state (4 atoms, 196 k-points, further k-points of its own for the field's response): 27 s on 4 vCPUs (AMD EPYC).", "Our DFT code, r²SCAN DFPT Γ-point phonons with their ground state (4 atoms, 784 k-points): 12 s on 16 vCPUs (AMD EPYC).", "pydefect, finite-size charge corrections, 15 runs: 2 to 3 s each on 4 vCPUs (AMD EPYC), summing to 34 s.", "Its runs, timed or not, include those on the perfect crystal, and the semilocal search for the defect's structures."]}}